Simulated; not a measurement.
{"formula": "La9In3C2", "space_group": "P-3m1", "property": "Bader charges", "method": {"name": "r²SCAN, with Bader's analysis of the density", "program": "our DFT code", "known_error": "In our tests on over 100 crystals, our DFT code's and VASP's mean charges of an element differed by 0.01 e in the median, and by about 0.3 e at most, in perchlorates, where our DFT code's match a calculation with all the electrons."}, "notes": ["Sites are numbered by element in the order of the structure's list, and are given only where an element's atoms differ by 0.05 e or more.", "A Bader charge is not an oxidation state: in a salt it's usually smaller, and in an alloy it also counts how the atoms share the space.", "Our own script averages the atoms' charges, and gives any maximum of the density on a bond between two like atoms of a non-metal or metalloid to those atoms.", "Electrons between the atoms, as in an electride, count as an atom's unless the density has a maximum there.", "The remaining notes are on the crystal's structure and ground state.", "r²SCAN can give a metal moments that are too large, or that the real one lacks, and can choose the wrong order."], "caution": "The crystal's structure or ground state is in some doubt; see the notes after the results.", "structure": {"cell": {"a": 7.339, "c": 9.027}, "sites": [["La", "3e", 0.5, 0, 0], ["La", "6i", 0.1707, 0.8293, 0.329], ["In", "1a", 0, 0, 0], ["In", "2d", "1/3", "2/3", 0.6665], ["C", "2d", "1/3", "2/3", 0.1808]], "relaxed_in": "r²SCAN", "starting_structure": "a calculated one from the Alexandria database"}, "values": {"mean_charges_e": {"La": 1.09, "In": -1.92, "C": -1.97}, "charges_of_unlike_sites_e": {"La1": 1.22, "La2": 1.02}, "mean_basin_volumes_Å3": {"La": 27.6, "In": 46.2, "C": 16.7}, "electrons_outside_the_atoms_per_formula_unit": 0.09}, "ground_state": {"method": "r²SCAN", "program": "our DFT code", "energy_above_hull_meV_per_atom": 0, "magnetic_order": "ferromagnetic", "kind_of_order_is_decided_in_this_method": false}, "notes_on_the_results": {"notes": ["The density has maxima away from the nuclei, whose 0.09 electrons per formula unit belong to no atom.", "The remaining notes are on the crystal's structure and ground state.", "The magnetic order is undecided, since a rougher run with opposed spins, which are slight within the atomic spheres, ended near or below parallel spins and wasn't followed up."]}, "run_times": {"this_property": ["Our DFT code, r²SCAN single point with Bader charges (14 atoms, 288 k-points, spin-polarised): 45 s on 16 vCPUs (AMD EPYC)."]}}